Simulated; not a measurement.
{"formula": "Ba2Mg3F10", "space_group": "C2/m", "property": "point defect", "of": {"defect": "interstitial Mg"}, "method": {"name": "r²SCAN supercell at one k-point, searched from several starting structures in PBEsol, corrected for its size, and set against HSE06's band edges", "program": "VASP 6.6.1, with our DFT code for the band edges and the permittivity, and pydefect 0.10.1 for the correction", "known_error": "This sort of defect wasn't checked systematically, but donors' levels deeper than 0.1 eV were 0.4 eV from measured ones on average, and anion vacancies' 0.6 eV; formation energies were 0.5 eV off for Schottky and Frenkel pairs, nearly all in halides, and a like calculation of neutral oxygen vacancies was 0.8 eV off."}, "notes": ["Charges from +2 to −4 were calculated, in a supercell of 60 atoms whose images lie 9.7 Å apart. There, at one mean-value k-point, away from Γ, VASP relaxed 17 defect structures with PBEsol, and then, with r²SCAN, the best at each charge that the defect held. A relaxation stops, often at its first step in the second functional, once it is predicted to gain under 4 meV more in the first or 8 meV in the second, and that gain is counted. One that runs out of steps may have up to 50 meV left. The size correction (after Kumagai and Oba) uses a static permittivity of 8.7 to 11.4 by axis.", "Only its likeliest places were calculated, so a lower one may have been missed. Only the nearest neighbours are listed, so longer bonds may be left out. HSE06 often makes so wide a gap too narrow, by a few tenths of an eV or, in the widest, by over 2 eV, so levels may lie further from one edge or both than is given, and one just inside the true gap may be missed. The edges' error also passes into the formation energies of charged states, and of those with a shallow or localised carrier.", "The remaining notes are on the crystal's structure and ground state.", "The gap of a halide in r²SCAN is typically 25 to 35% too narrow, by our tests."], "caution": "Some of these results are doubtful; see the notes after them.", "structure": {"cell": {"a": 18.487, "b": 5.931, "c": 7.783, "beta": 112}, "sites": [["Ba", "4i", 0.1143, 0, 0.7203], ["Ba", "4i", 0.2172, 0, 0.3154], ["Mg", "4g", 0, 0.2465, 0], ["Mg", "4i", 0.3227, 0, 0.984], ["Mg", "4i", 0.4262, 0, 0.5456], ["F", "4e", 0.25, 0.25, 0], ["F", "4h", 0, 0.2805, 0.5], ["F", "4i", 0.0168, 0, 0.1801], ["F", "4i", 0.2634, 0, 0.7195], ["F", "4i", 0.3664, 0, 0.2566], ["F", "4i", 0.4781, 0, 0.8179], ["F", "8j", 0.1107, 0.2473, 0.0263], ["F", "8j", 0.148, 0.262, 0.4736]], "relaxed_in": "r²SCAN", "starting_structure": "a calculated one from the Materials Project"}, "values": {"host_band_gap_eV": 9.49, "stable_charges": [2, 1, 0], "further_charges_may_be_stable": true, "transition_levels": [{"charges": "+2/+1", "above_valence_band_eV": 8.33, "below_conduction_band_eV": 1.16}, {"charges": "+1/0", "above_valence_band_eV": 8.69, "below_conduction_band_eV": 0.79}], "formation_energy_with_fermi_level_at_valence_band_top_eV": {"+2": -11.59, "+1": -3.26, "0": 5.43}, "formation_energy_with_fermi_level_in_mid_gap_eV": -2.1, "growth_for_these_energies": {"favours_the_defect": "most", "chemical_potentials_from_elements_at_0_K_eV": {"Mg": 0.0}, "in_equilibrium_with": ["elemental Mg"]}, "opposite_growth": {"chemical_potentials_from_elements_at_0_K_eV": {"Mg": -9.41}, "in_equilibrium_with": ["F₂ gas at 1000 K and 1 bar", "solid Ba₆Mg₇F₂₆ from the Materials Project"], "adds_to_formation_energy_eV": 9.41}, "unpaired_electrons": {"+2": 0, "+1": 1, "0": 0}, "capture_of_a_carrier": {"charge_before": 1, "captures": "hole", "zero_phonon_line_eV": 8.33, "relaxation_energy_eV": 2.02, "mean_phonon_energy_meV": 38, "huang_rhys_factor": 52.7, "classical_barrier_to_nonradiative_capture_eV": 4.93, "emission_peak_if_radiative_eV": 6.31, "emission_width_at_300_K_eV": 0.82}}, "ground_state": {"method": "r²SCAN", "program": "our DFT code", "energy_above_hull_meV_per_atom": 0, "magnetic_order": "none"}, "notes_on_the_results": {"notes": ["Aligned by the mean electrostatic potential, HSE06's valence-band top lies 1.08 eV below r²SCAN's, and its conduction-band bottom 0.26 eV above r²SCAN's, whose gap is 8.15 eV with the supercell's settings. Unless it is said below, a deep level stays put while those edges move, so its depth changes by that edge's shift.", "At a charge of +2, it has 6 F at 1.88 to 1.98 Å. At a charge of +1, with one unpaired electron and 70% of the atoms' spin on two Ba and one Mg, it has 6 F at 1.96 to 2.31 Å. At a charge of 0, it has 3 F at 1.97 to 2.09 Å, and one F atom has moved 1.1 Å away from it. At a charge of −1, with one unpaired electron and 39% of the atoms' spin on one Ba, it has 3 F at 2.01 to 2.14 Å, and one F atom has moved 1.2 Å away from it. At a charge of −2, it has 2 F at 1.99 Å, and one Ba atom has moved 1.0 Å away from it.", "At a charge of +1 the defect can capture a hole from the valence-band top, which frees 8.33 eV. The atoms then move, by 4.5 amu^½ Å in mass-weighted distance, and give 2.02 eV to phonons, so the emission peaks at 6.31 eV. Of that relaxation, 0.53 eV is the correction for the cell's size, mostly for the ions' polarisation beyond it. The motion and its forces are only those within the cell. By the forces that set off that motion, the phonons' mean energy is 38 meV, and so the Huang–Rhys factor is 53. That makes the band 0.65 eV wide at half its height in the cold, and 0.82 eV at 300 K. The two states' parabolas cross 4.9 eV up, which is the classical barrier to capture without light. Any error in HSE06's gap passes into these energies. Stiff modes rule the phonons' mean energy, so the Huang–Rhys factor is a lower bound. The hole is taken from its band's edge, though by this method it first traps itself in this crystal, by 1.97 eV, which would lower the zero-phonon line by as much. In our tests in GaN, this method's emission peaks were 0.15 to 0.9 eV too low.", "At a charge of −2 and −4 at least one starting structure didn't settle, or rearranged the whole cell, and is left out. At a charge of −1 or −2 the defect has more electrons than its kind usually holds. The extra electrons may be trapped on the host's atoms beside it, and no run shows whether they would be lower if trapped far away.", "At a charge of −1, but for the move of the conduction-band bottom to HSE06's, electrons are bound hardly more deeply than in the perfect crystal, if at all, and may lie on the host. So that charge isn't counted. Whether a charge more negative than 0 is stable isn't known, since that turns on an energy that this method can't give.", "These numbers aren't settled, and are only for information. With the Fermi level at the valence-band top, the formation energy came out at 14.69 eV at a charge of −1, 24.09 eV at −2, 34.09 eV at −3 and 44.05 eV at −4. Counted from the valence-band top, the runs put the level (0/−1) at 9.26 eV and the level (−1/−2) at 9.40 eV.", "F₂ is taken as no richer than at 1000 K and 1 bar, and all else is at 0 K. With the Fermi level less than 5.79 eV above the valence-band top its energy is below zero, so it would form until it had pushed the Fermi level back."]}, "run_times": {"this_property": ["Our DFT code, r²SCAN single point (30 atoms, 24 k-points): 8 s on 16 vCPUs (Intel Xeon).", "Our DFT code, HSE06 single point with band energies (30 atoms, 16 k-points, bands at 1 k-point): 2.1 min on 16 vCPUs (AMD EPYC).", "Our DFT code, r²SCAN single point with band energies (30 atoms, 48 k-points, bands at 4 k-points): 13 s on 16 vCPUs (AMD EPYC).", "Our DFT code, r²SCAN DFPT Γ-point phonons, permittivity and Born charges with their ground state (30 atoms, 24 k-points, further k-points of its own for the field's response): 5 s on one H100 GPU.", "pydefect, finite-size charge corrections, 24 runs: 2 to 5 s each on 4 vCPUs, summing to 56 s.", "Its runs, timed or not, include those on the perfect crystal, and any on an element, but not those behind its hull of competing phases."]}}